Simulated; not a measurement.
{"formula": "TlSnBr5", "space_group": "C2/c", "property": "electric field gradients and quadrupole couplings", "method": {"name": "r²SCAN+rVV10", "program": "dft", "known_error": "In our tests on 74 crystals, 83 quadrupole couplings of various elements lay typically 10% from the measured ones, and within 25% four times in five, though small ones can be far off."}, "notes": ["The gradients are for atoms at rest. Vzz is the tensor's principal value of largest size. A coupling is the size of eQVzz/h, for the isotope's tabulated quadrupole moment Q (Stone, IAEA, INDC(NDS)-0833, 2021). A site's number counts its element's sites in the structure's order.", "Spin–orbit coupling is left out, which can move the gradients at and beside Tl and Sn. In our tests it moved some heavy elements' by next to nothing, and Bi's in Bi₂Se₃ by over half.", "We haven't compared a gradient at Tl with measurement, so the known error doesn't cover it.", "The remaining notes are on the crystal's structure and ground state.", "Without spin–orbit coupling, the gap in r²SCAN+rVV10 of a halide of Tl or Pb is typically about 10% too narrow."], "caution": "Some of these results are doubtful; see the notes after them.", "structure": {"cell": {"a": 8.45, "b": 11.497, "c": 9.828, "beta": 103.18}, "sites": [["Tl", "4e", 0, 0.4002, 0.25], ["Sn", "4a", 0, 0, 0], ["Br", "4e", 0, 0.1061, 0.25], ["Br", "8f", 0.1185, 0.1905, 0.614], ["Br", "8f", 0.2087, 0.4182, 0.9829]], "relaxed_in": "r²SCAN+rVV10", "starting_structure": "a calculated one from the Alexandria database"}, "values": {"sites": {"Tl": {"Vzz_1e21_V_per_m2": -7.73, "asymmetry": 0.56}, "Sn": {"Vzz_1e21_V_per_m2": 15.3, "asymmetry": 0.36}, "Br1": {"Vzz_1e21_V_per_m2": 30.2, "asymmetry": 0.99, "isotope": "79Br", "quadrupole_coupling_size_MHz": 226, "highest_NQR_line_MHz": 130}, "Br2": {"Vzz_1e21_V_per_m2": 46.5, "asymmetry": 0.21, "Vzz_axis": "towards a neighbouring Sn", "isotope": "79Br", "quadrupole_coupling_size_MHz": 347, "highest_NQR_line_MHz": 175}, "Br3": {"Vzz_1e21_V_per_m2": 40.8, "asymmetry": 0.17, "Vzz_axis": "towards a neighbouring Sn", "isotope": "79Br", "quadrupole_coupling_size_MHz": 304, "highest_NQR_line_MHz": 153}}}, "ground_state": {"method": "r²SCAN+rVV10", "program": "dft", "energy_above_hull_meV_per_atom": 58, "magnetic_order": "none"}, "notes_on_the_results": {"notes": ["By Löwdin's projections, Br1's p orbital along the axis of Vzz holds 1.57 electrons, and the two across it 1.86 each on average; Br2's p orbital along the axis of Vzz holds 1.49 electrons, and the two across it 1.90 each on average; Br3's p orbital along the axis of Vzz holds 1.52 electrons, and the two across it 1.89 each on average. These counts move charge from anions to cations, so they compare only between sites with like neighbours, and to about 0.03 electron. In our tests such counts followed large changes of a gradient, but not always those of about 10%.", "Where the asymmetry is near 1, Vzz's sign and axis say little."]}, "run_times": {"this_property": ["r²SCAN+rVV10 single point with electric field gradients (14 atoms, 96 k-points): 17 s on 16 vCPUs (Intel Xeon).", "r²SCAN+rVV10 single point (14 atoms, 96 k-points): 19 s on 16 vCPUs (Intel Xeon).", "Together these used 9.6 vCPU-minutes."]}}